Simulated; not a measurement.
{"fragment": "Mo((CH3)3CN)Cl2", "formula": "MoC4H9NCl2", "face": "Mo(110)", "about": "Part of a network of reactions for the thermal atomic layer deposition of Mo on itself. The slab was cut from the crystal at rev-vdW-DF2's lattice (a = 3.149 Å), and is 6.7 Å thick, with its lowest 50% of atoms held. In rev-vdW-DF2's tests of this slab with Cl, CO and an adatom, a finer k-mesh than the energies' moved an energy of adsorption by up to 0.03 eV (1.5%), a wider cell (where the site was the same) by 0.02 eV (0.8%), and more held layers by 0.02 eV (0.9%), where the percentages are of those energies' mean size. ", "method": "Plane-wave PAW DFT. rev-vdW-DF2 made the structures and vibrations, from starts that learned potentials proposed, and r²SCAN+rVV10, optB88-vdW and RPBE are single points on those structures. optB88-vdW is close kin to rev-vdW-DF2, so their agreement shows little, and RPBE has no dispersion, so it binds large fragments too weakly. A star marks what is adsorbed. Each fragment is alone in its cell on a clean face, where a film that grows is crowded and rough. Energies are electronic, with no zero-point energy unless they say so. The slab is Mo64, with its lowest 32 atoms held, in a cell of 1.12 nm² by 25 Å, with a dipole correction. Its k-mesh is 2×2 shifted for structures and 3×3 for energies, which are extrapolated from a Gaussian smearing of 0.2 eV. Each energy had a search for lower electronic states. rev-vdW-DF2's also tested for a magnet, and the other methods have spin only where it found one. Free molecules and solids were relaxed in rev-vdW-DF2 too, in cells and meshes of their own, and each method has one cutoff for them and the slab. Atoms count as bonded within 1.22 times the sum of their covalent radii plus 0.1 Å, and hollows of different stacking aren't told apart. Wavenumbers are with the slab held still, so by the reduced mass the stretch of a bond to one of its atoms is too low, by up to about half where that atom is much the lighter.", "search": "The learned potential PET-MAD relaxed 112 starts, which were made by docking it at random sites. It then tried 96 changes to the lowest. Another learned potential relaxed 144 more starts. DFT relaxed 6 of the proposed structures.", "known_errors": ["Against 9 binding energies of H, O and small molecules on Ru, Rh and Ir, derived from measurements, the mean absolute error was 0.33 eV (29% of the mean size) in rev-vdW-DF2, 0.49 (43%) in r²SCAN+rVV10, 0.33 (29%) in optB88-vdW and 0.29 (25%) in RPBE. In rev-vdW-DF2, all of them were too strong. RPBE's error is mostly that of NH₃ and two alkanes, which it binds too weakly or not at all. In rev-vdW-DF2, 7 differences between them of over 0.2 eV (0.61 on average) were 25% off, and 100% had the right sign. So rev-vdW-DF2 missed our pass mark (0.2 eV and 25%, with differences under 50% off and 85% right in sign). Trends between faces are barely tested. No measured case had a halogen, a precursor or a large ligand, or was on Mo or a compound.", "In all 26 whole reactions that were checked against tabulated enthalpies (of metal halides, carbonyls and RuO₄), all four methods put the way from the gaseous precursor to the film too far uphill, by a mean 1.6 to 1.9 eV a molecule (47% to 57% of the mean size). Their spread doesn't show this error, and how it's shared among the steps is unknown.", "A random 75 early fragments were searched again, about three times as hard and from another seed. In rev-vdW-DF2 that found a state over 0.1 eV lower (3% of a mean formation energy) in 6 of them, by at most 0.8 eV. The larger ones among them had had about 50 to 65 starts on PET-MAD, where later ones have 112."], "first_starts_that_became_something_else_on_PET-MAD": {"Mo((CH3)3CN)Cl* + Cl*": 72, "Mo((CH3)3CN)* + 2 Cl*": 4, "MoCl2* + (CH3)3CN*": 1}, "formation_energy_eV": {"reaction": "Mo(solid) + 4 CH4(g) + NH3(g) + 2 HCl(g) → Mo((CH3)3CN)Cl2* + 6 H2(g)", "rev-vdW-DF2": -1.36, "r²SCAN+rVV10": -1.43, "optB88-vdW": -1.58, "RPBE": 1.49, "range": "3.07 eV, 210% of their mean size (0.22 eV without RPBE)", "signs": "differ, but only by RPBE's"}, "in_rev-vdW-DF2": {"bonded": "Mo to 4 Mo; N to 3 Mo; Cl to 1 Mo; Cl to 3 Mo", "bonds_to_the_slab_Å": {"Mo1–Mo(s)": [2.36, 2.45, 3.03, 3.14], "N15–Mo(s)": [2.19, 2.23, 2.44], "Cl16–Mo(s)": [2.53], "Cl17–Mo(s)": [2.54, 2.58, 2.63]}, "own_bonds_Å": {"Mo1–C2": 2.65, "C2–C6": 1.54, "C6–C7": 1.53, "C6–C11": 1.53, "Mo1–N15": 2.09, "C6–N15": 1.53, "Mo1–Cl16": 2.45}, "bader_charge_e": -1.52, "bader_charges_e": {"Mo1": 0.66, "C2": -0.06, "C6": 0.3, "C7": 0.01, "C11": -0.0, "N15": -1.21, "Cl16": -0.61, "Cl17": -0.62}, "work_function_eV": {"clean": 4.84, "with_it": 3.86}, "d_band_centre_of_the_bonded_atoms_when_clean_eV": -0.21, "largest_move_of_a_slab_atom_Å": 0.2, "wavenumbers_cm-1": "42 54 68 82 112 119 135 147 170 195 198 222 236 239 258 283 288 318 358 380 466 503 549 725 805 886 894 923 988 998 1131 1189 1200 1321 1335 1361 1405 1410 1416 1427 1441 1455 2841 2884 2904 2911 2957 2972 2986 2992 3000", "poses_and_their_eV_above_it_on_the_structures_mesh": [["Mo to 4 Mo; N to 3 Mo; Cl to 1 Mo; Cl to 3 Mo", 0.0], ["Mo to 3 Mo; N to 1 Mo; Cl to 3 Mo; Cl to 2 Mo", 0.12]], "structure_Å": "Mo1 0.00 0.00 1.94; C2 -1.57 -0.13 4.07; H3 -0.67 0.52 4.16; H4 -1.99 -0.17 5.09; H5 -1.27 -1.17 3.81; C6 -2.61 0.42 3.08; C7 -2.89 1.89 3.41; H8 -3.69 2.29 2.75; H9 -1.99 2.50 3.26; H10 -3.23 1.99 4.45; C11 -3.89 -0.42 3.23; H12 -4.68 -0.04 2.56; H13 -3.70 -1.47 2.98; H14 -4.26 -0.36 4.26; N15 -2.05 0.29 1.66; Cl16 2.13 0.93 2.71; Cl17 1.83 -2.42 1.98; Mo(s) -2.21 -1.33 0.15; Mo(s) 0.48 -1.48 0.05; Mo(s) -0.52 1.30 0.04; Mo(s) 2.18 1.17 0.19; Mo(s) -3.23 1.21 0.06; Mo(s) 1.40 -4.03 0.02; Mo(s) 3.26 -1.46 -0.01"}, "doubts": ["Some of these results are doubtful; see the notes after them."], "notes_on_the_results": {"doubts": ["It is 0.12 eV higher in rev-vdW-DF2 in the lowest pose found with no bond past the usual limit.", "In DFT 4 of its 6 starts didn't stay whole, and the lowest of those became Mo((CH3)3CN)Cl* + Cl*, so this minimum may be a high and short-lived one, whose energy is no guide to how strongly the face binds it."]}, "run_times": ["a search for a fragment's poses with the learned potential PET-MAD (81 atoms): 1,053 s on 16 vCPUs (AMD EPYC).", "relaxations with a learned potential, and not DFT (81 atoms): 23 s on one shared H100.", "rev-vdW-DF2 relaxation of a slab, 7 runs (64 to 81 atoms): 29 to 569 s each on 16 vCPUs (AMD EPYC).", "rev-vdW-DF2 single point on a slab, with a search for lower electronic states, 3 runs (64 to 81 atoms): 20 to 508 s each on 16 vCPUs (AMD EPYC, Intel Xeon).", "r²SCAN+rVV10 single point on a slab, with a search for lower electronic states, 2 runs (64 to 81 atoms): 166 to 212 s each on 16 vCPUs (AMD EPYC, Intel Xeon).", "optB88-vdW single point on a slab, with a search for lower electronic states, 2 runs (64 to 81 atoms): 41 to 63 s each on 16 vCPUs (AMD EPYC, Intel Xeon).", "RPBE single point on a slab, with a search for lower electronic states, 2 runs (64 to 81 atoms): 45 to 122 s each on 16 vCPUs (AMD EPYC, Intel Xeon).", "rev-vdW-DF2 force constants of an adsorbate by finite differences in the DFT code, 3 runs (81 atoms): 433 to 1,742 s each on 16 vCPUs (AMD EPYC, Intel Xeon)."]}